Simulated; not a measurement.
{"formula": "BaO", "space_group": "P6_3/mmc", "property": "vacancy", "of": {"defect": "Ba vacancy", "charge": 0}, "method": {"name": "r²SCAN supercell, relaxed in a fixed cell", "program": "dft", "known_error": "In 25 pure metals the vacancy's energy was 0.3 eV from the measured one on average and up to 1.1 eV off, and five vacancies other than O's in compounds with a gap were 0.2 to 1.1 eV too low; no alloy or metallic compound was checked, and of magnetic compounds only two oxides, whose O vacancies were 0.3 and 0.9 eV too high."}, "notes": ["It is in a supercell of 72 atoms that repeats every 11.4 Å.", "In the compound the chemical potential of Ba is at most its element's, and wherever it is lower, the vacancy costs less by as much.", "Only the neutral defect was calculated, though in a crystal with a gap a charged one may cost less.", "The remaining notes are on the crystal's structure and ground state.", "A real form can lie above another if it is made at high pressure or temperature. DFT can also misrank two forms, as r²SCAN puts rutile above anatase, and hcp Co above bcc.", "The gap in r²SCAN is typically 20 to 30% too narrow, by our tests."], "caution": "Some of these results are doubtful; see the notes after them.", "values": {"formation_energy_with_its_atom_put_in_its_element_eV": 6.92, "the_same_with_no_atom_moved_eV": 8.58, "element_as": "bcc Ba (space group Im-3m)", "change_of_net_moment_muB": 0.0}, "structure": {"cell": {"a": 3.787, "c": 6.616}, "sites": [["Ba", "2c", "1/3", "2/3", 0.25], ["O", "2a", 0, 0, 0]], "relaxed_in": "r²SCAN", "starting_structure": "a calculated one from the Materials Project"}, "ground_state": {"method": "r²SCAN", "program": "dft", "energy_above_hull_meV_per_atom": 15, "magnetic_order": "none"}, "notes_on_the_results": {"notes": ["Relaxing moves the nearest atoms: 6 O by 0.26 Å outwards.", "The crystal's gap in r²SCAN is 2.90 eV, and the vacancy leaves 2.0 holes in the valence band or near it. Electrons or holes crowd the band of so small a cell, and an estimate of that, 0.21 eV, has been taken off the energy. Even so, the vacancy's energy can lie 0.5 eV from a lone one's.", "Many real oxides, nitrides and halides trap a hole on one or two anions beside a cation's vacancy, and a functional without exact exchange tends to spread it. So such a vacancy's empty levels may lie much deeper in the gap, and nothing here shows that it is a shallow acceptor.", "A learned potential (PET-OMat) gave DFT its first guess, and found no other low minimum by pushing the atoms around this vacancy. Two further starting structures for DFT had a new bond between two of the vacancy's anions. Those gave no clearly lower form. Also relaxed: the same site from a starting structure with bonded anions, 0.77 eV higher (its largest move is O's 0.90 Å and its shortest new contact is O–O at 1.52 Å); the same site from a starting structure with bonded anions, 1.07 eV higher (its largest move is O's 1.15 Å and its shortest new contact is O–O at 1.52 Å).", "The remaining notes are on the crystal's structure and ground state.", "The crystal lies 15 meV per atom above another structure of this formula, a measured one (COD 9008599) in space group Fm-3m."]}, "run_times": {"this_property": ["The learned potential PET-OMat, relaxations of a supercell with a vacancy (71 atoms, 1 defect position): 80 s on 16 vCPUs (AMD EPYC).", "r²SCAN relaxation in a fixed cell, 4 runs (2×2×2 k-mesh): from 27 s (71 atoms, 5 steps) to 56 s (71 atoms, 7 steps) on 16 vCPUs (AMD EPYC), summing to 2.7 min.", "r²SCAN single point, 7 runs (71 atoms): from 39 s (18 k-points) to 55 s (2×2×2 k-mesh, spin-polarised) on 16 vCPUs (AMD EPYC), summing to 5.5 min.", "r²SCAN single point, 3 runs: from 5 s (4 atoms, 144 k-points) to 42 s (71 atoms, 2×2×2 k-mesh) on 4 vCPUs (AMD EPYC), summing to 53 s.", "Together these used 2.6 vCPU-hours.", "Its runs, timed or not, include those on the perfect crystal, but not any shared ones behind its element's energy."]}}